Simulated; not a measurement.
{"material": "amorphous SiO₂/largely crystalline HfO₂ with an oxide layer of 75% Sn and 25% Ce", "family": "dipole layers between amorphous silica and largely crystalline hafnia", "design": {"dopant": "Sn", "codopant": "Ce", "share": 25}, "added_cations_1e14_per_cm2": {"Ce": 1.81, "Sn": 5.44}, "method": "Learned potentials made this structure. NEP89 quenched the two films, and PET-MAD relaxed them, and then, with every mass set to 25 u, melted the middle of the stack at 5000 K, held it at 3200 K for 4.5 ps, cooled it to 1400 K in 9 ps and then to 100 K, and relaxed it. r²SCAN at 500 eV (PAW, Γ point, dipole correction) then relaxed it for up to 12 steps, towards 0.12 eV/Å. Atoms tagged 0 stayed where the potentials put them, and those tagged 2 moved as one body. The undoped stacks' and crystalline oxides' values were calculated beforehand in the DFT code, with the same PAW files. A threshold shift is the vacuum step of a blank, which is the same stack with a layer of HfO₂, less this stack's.", "check_against_measurements": "This method missed its check: for six elements, differences between mean shifts were 0.32 V off, where 0.25 was allowed and predicting no change gives 0.44. That supports a large change's direction, and not its size. The other quantities are unchecked. No measured shift was compared for Ce. No measured shift was compared for Sn.", "limits": "There is no silicon channel, gate metal or fixed charge, and the layer was put at the interface by hand. The potentials have no explicit long-range electrostatics. PET-MAD's energies favour large dipoles more than r²SCAN's do, so it probably exaggerates differences between layers. The slab's free faces can set its gap. The melt's height is fixed by an assumed volume for each oxide, which the added thickness mostly repeats.", "note": "This is one small glass. Its step scatters from glass to glass by 0.6 to 1.2 V, depending on the layer, so only the mean of many is a prediction. A state's shares are as the DFT code divides it among the atoms, and another division would give other shares.", "zero_of_the_shifts": "The blank only adds HfO₂ to HfO₂, which should shift nothing, yet its vacuum step lies 0.26 ± 0.05 V from that of the stack with no layer, for an unknown cause. So the zero of these shifts is unsure by about that much, and those from the blank were mostly more negative than the measured ones. This layer's mean shift is negative from the blank and positive from the stack with no layer, so the calculation doesn't show which way it moves a threshold.", "threshold_shift_of_all_cells_V": {"mean": -0.17, "standard_error": 0.061, "cells": 120, "mean_from_the_stack_with_no_layer": 0.108}, "r2SCAN": {"vacuum_step_hafnia_less_silica_eV": -1.363, "slab_gap_eV": 1.094, "highest_filled_state_shares": {"Si": 0.0, "O": 0.95, "Hf": 0.05, "Sn": 0.0, "Ce": 0.0}, "lowest_empty_state_shares": {"Si": 0.0, "O": 0.03, "Hf": 0.0, "Sn": 0.0, "Ce": 0.97}, "threshold_shift_V": -0.729, "largest_force_left_eV_per_angstrom": 0.076, "dopants": {"Ce": {"effective_coordination_number": 5.22, "oxygen_bond_angstrom": 2.255, "share_of_its_oxygens_on_Si": 0.4, "share_of_its_oxygens_on_Hf": 0.2}, "Sn": {"effective_coordination_number": 4.74, "oxygen_bond_angstrom": 2.02, "share_of_its_oxygens_on_Si": 0.38, "share_of_its_oxygens_on_Hf": 0.42}}, "Si_O_Si_bridges": 42, "oxygens_on_one_Si": 12, "O_O_bonds": 0}, "structure_from_the_learned_potentials": {"cell_angstrom": [10.5, 10.5, 30.0], "elements": "Si O Si Si Si O O O O Si O O Si O O O O O Si O O Si O O Si Si O Si O Si O O O O Si O O Si O Si O O O Si Si O Si Si Si O Si O O O Si O O O O O O O O Si O O O O O Si O O O Hf Hf Hf Hf Hf Hf O Hf O Hf O O O O O Hf Hf O O O O Hf O O O Hf O O O O O Hf O O O O Hf Hf Hf Hf O O O O O O O O Hf O Hf O O O Hf O O O O Hf O O O O Hf O Hf O O Hf O O O Sn O O O Sn O O O Ce O O O O Sn Sn Ce O O Sn O O Sn", "tags": "111101100011101111100011001001100010010001111001001111000110010000110111121221211111212122211222211112121211212212112211112112211122112222221222111111111111111111111111", "positions_angstrom": [[8.502, 8.985, 14.693], [9.318, 10.464, 14.296], [6.875, 7.832, 12.329], [2.658, 7.901, 9.615], [8.864, 7.868, 6.651], [0.714, 3.741, 12.59], [1.871, 7.648, 11.012], [5.533, 2.681, 6.988], [7.373, 4.471, 6.348], [2.384, 2.802, 9.204], [1.317, 0.107, 15.711], [9.334, 3.992, 10.601], [5.048, 5.366, 12.096], [10.433, 10.126, 8.879], [5.238, 0.194, 10.838], [8.5, 1.25, 9.964], [9.805, 7.733, 10.203], [3.241, 1.623, 9.951], [8.296, 7.431, 9.721], [9.747, 3.645, 5.699], [7.304, 3.575, 8.792], [9.928, 2.061, 6.079], [6.308, 6.34, 12.46], [9.71, 8.357, 15.63], [4.35, 5.27, 9.108], [6.373, 3.944, 7.498], [0.203, 9.398, 12.103], [0.784, 9.171, 7.867], [3.167, 4.187, 8.989], [1.084, 2.76, 13.902], [1.7, 1.371, 13.337], [6.188, 0.344, 5.969], [8.029, 0.079, 7.815], [1.421, 7.861, 8.552], [10.465, 3.09, 11.286], [2.064, 2.247, 7.74], [4.922, 0.519, 8.322], [8.99, 1.46, 15.084], [10.311, 8.581, 6.73], [8.949, 4.845, 6.481], [3.718, 6.763, 9.187], [2.134, 3.777, 14.595], [8.088, 8.092, 13.421], [8.509, 4.521, 9.337], [4.133, 0.293, 9.698], [1.906, 10.106, 7.184], [2.13, 1.106, 6.607], [8.137, 1.499, 11.537], [5.07, 1.144, 6.822], [5.334, 5.141, 7.839], [5.858, 10.418, 12.286], [5.156, 0.848, 13.384], [7.109, 2.634, 12.032], [7.863, 5.892, 9.848], [7.746, 10.481, 6.209], [3.649, 1.097, 6.023], [9.071, 6.394, 5.976], [5.129, 4.973, 10.511], [5.066, 4.179, 13.186], [9.815, 1.931, 7.708], [0.899, 1.515, 5.608], [7.57, 2.11, 14.837], [9.45, 4.824, 8.038], [9.256, 0.728, 8.647], [8.181, 7.773, 8.136], [7.981, 8.925, 5.769], [3.595, 6.041, 12.332], [9.691, 1.844, 12.012], [8.751, 1.072, 5.492], [0.304, 7.911, 11.456], [7.328, 8.164, 10.794], [1.06, 2.896, 10.125], [8.85, 6.247, 20.831], [7.101, 9.109, 24.079], [7.169, 10.226, 17.469], [8.851, 6.524, 22.98], [5.349, 1.273, 22.978], [3.775, 4.578, 20.452], [5.349, 6.522, 22.981], [7.233, 3.422, 18.845], [7.175, 4.834, 20.413], [9.226, 1.247, 20.855], [8.967, 2.325, 19.224], [9.02, 8.871, 20.77], [1.848, 10.404, 24.449], [1.884, 3.756, 20.483], [0.104, 5.116, 22.501], [1.765, 6.309, 20.649], [0.1, 9.111, 24.08], [1.849, 6.523, 22.985], [0.096, 10.365, 22.496], [1.508, 9.026, 19.843], [0.05, 6.728, 12.511], [3.598, 10.36, 22.494], [0.1, 3.859, 24.082], [7.101, 2.386, 22.69], [1.847, 2.709, 24.505], [5.392, 6.194, 20.85], [8.463, 7.692, 19.351], [7.465, 0.942, 19.013], [9.977, 6.521, 18.567], [8.851, 7.96, 24.507], [3.07, 0.524, 18.487], [5.349, 10.401, 24.45], [5.29, 7.235, 19.032], [0.101, 7.642, 22.69], [1.719, 5.759, 17.626], [6.652, 8.709, 18.671], [8.848, 10.402, 24.454], [3.385, 10.213, 20.33], [8.851, 1.274, 22.979], [3.6, 9.109, 24.078], [10.428, 10.154, 20.479], [1.85, 7.963, 24.508], [3.939, 8.315, 20.061], [0.339, 5.703, 15.061], [7.102, 10.359, 22.494], [3.599, 7.635, 22.692], [3.896, 5.724, 18.817], [3.838, 3.074, 18.891], [3.3, 6.314, 15.33], [5.692, 2.09, 19.225], [0.099, 2.393, 22.687], [1.844, 2.263, 19.022], [7.056, 6.195, 18.886], [7.101, 7.636, 22.691], [8.847, 5.151, 24.451], [2.301, 7.358, 18.965], [0.201, 0.833, 18.683], [7.271, 9.408, 15.62], [5.35, 2.709, 24.504], [3.596, 5.108, 22.498], [0.134, 4.96, 20.263], [5.034, 0.876, 20.661], [7.097, 5.11, 22.496], [3.599, 2.386, 22.69], [5.348, 5.15, 24.454], [3.598, 3.858, 24.081], [8.851, 2.71, 24.507], [1.847, 1.275, 22.976], [5.52, 3.603, 20.721], [5.35, 7.96, 24.505], [7.1, 3.857, 24.079], [1.85, 5.152, 24.461], [2.238, 2.465, 16.966], [1.34, 8.301, 17.194], [0.067, 10.038, 17.08], [7.491, 0.138, 12.172], [9.108, 9.205, 18.105], [4.017, 9.958, 15.53], [0.13, 6.679, 16.67], [4.636, 2.729, 15.553], [5.673, 8.859, 12.688], [0.126, 3.472, 18.741], [3.18, 4.442, 16.47], [1.824, 1.014, 20.805], [8.964, 3.799, 20.635], [3.93, 7.898, 17.599], [8.974, 0.929, 16.653], [0.995, 10.079, 13.763], [3.732, 1.114, 16.504], [1.788, 5.949, 13.425], [10.246, 2.425, 14.79], [5.521, 0.935, 17.471], [3.088, 8.276, 15.82], [1.947, 8.346, 14.153], [3.317, 9.382, 9.664], [5.948, 2.577, 13.787]]}, "structure_after_r2SCAN": {"cell_angstrom": [10.5, 10.5, 30.0], "elements": "Si O Si Si Si O O O O Si O O Si O O O O O Si O O Si O O Si Si O Si O Si O O O O Si O O Si O Si O O O Si Si O Si Si Si O Si O O O Si O O O O O O O O Si O O O O O Si O O O Hf Hf Hf Hf Hf Hf O Hf O Hf O O O O O Hf Hf O O O O Hf O O O Hf O O O O O Hf O O O O Hf Hf Hf Hf O O O O O O O O Hf O Hf O O O Hf O O O O Hf O O O O Hf O Hf O O Hf O O O Sn O O O Sn O O O Ce O O O O Sn Sn Ce O O Sn O O Sn", "tags": "111101100011101111100011001001100010010001111001001111000110010000110111121221211111212122211222211112121211212212112211112112211122112222221222111111111111111111111111", "positions_angstrom": [[8.76, 8.97, 14.619], [9.513, 10.472, 14.221], [6.978, 7.869, 12.324], [2.667, 7.904, 9.602], [8.864, 7.868, 6.651], [0.803, 3.766, 12.553], [1.897, 7.588, 10.996], [5.533, 2.681, 6.988], [7.373, 4.471, 6.348], [2.384, 2.802, 9.204], [1.572, 0.122, 15.584], [9.356, 4.011, 10.599], [5.175, 5.388, 12.071], [10.433, 10.126, 8.879], [5.24, 0.16, 10.853], [8.533, 1.279, 9.957], [9.82, 7.73, 10.215], [3.248, 1.628, 9.958], [8.313, 7.439, 9.716], [9.747, 3.645, 5.699], [7.304, 3.575, 8.792], [9.928, 2.061, 6.079], [6.435, 6.365, 12.437], [10.034, 8.35, 15.479], [4.35, 5.27, 9.108], [6.373, 3.944, 7.498], [0.334, 9.423, 12.047], [0.784, 9.171, 7.867], [3.167, 4.187, 8.989], [1.267, 2.755, 13.815], [1.85, 1.381, 13.186], [6.188, 0.344, 5.969], [8.029, 0.079, 7.815], [1.421, 7.861, 8.552], [10.498, 3.12, 11.279], [2.064, 2.247, 7.74], [4.922, 0.519, 8.322], [9.213, 1.444, 15.041], [10.311, 8.581, 6.73], [8.949, 4.845, 6.481], [3.718, 6.763, 9.187], [2.366, 3.738, 14.478], [8.245, 8.117, 13.351], [8.509, 4.527, 9.337], [4.141, 0.295, 9.705], [1.906, 10.106, 7.184], [2.13, 1.106, 6.607], [8.214, 1.52, 11.527], [5.07, 1.144, 6.822], [5.334, 5.141, 7.839], [5.922, 10.439, 12.284], [5.27, 0.925, 13.362], [7.219, 2.688, 12.006], [7.877, 5.902, 9.857], [7.746, 10.481, 6.209], [3.649, 1.097, 6.023], [9.071, 6.394, 5.976], [5.179, 4.966, 10.488], [5.213, 4.222, 13.192], [9.815, 1.931, 7.708], [0.899, 1.515, 5.608], [7.801, 2.111, 14.785], [9.45, 4.824, 8.038], [9.256, 0.728, 8.647], [8.181, 7.773, 8.136], [7.981, 8.925, 5.769], [3.745, 6.107, 12.281], [9.76, 1.856, 12.002], [8.751, 1.072, 5.492], [0.343, 7.917, 11.446], [7.353, 8.209, 10.77], [1.059, 2.912, 10.099], [9.29, 6.117, 20.74], [7.571, 8.957, 23.993], [7.543, 10.124, 17.464], [9.321, 6.372, 22.894], [5.819, 1.121, 22.892], [4.2, 4.459, 20.366], [5.819, 6.37, 22.896], [7.675, 3.315, 18.768], [7.62, 4.718, 20.322], [9.694, 1.115, 20.762], [9.396, 2.205, 19.146], [9.504, 8.738, 20.689], [2.318, 10.252, 24.363], [2.313, 3.618, 20.44], [0.574, 4.964, 22.415], [2.226, 6.166, 20.532], [0.57, 8.959, 23.994], [2.319, 6.371, 22.899], [0.566, 10.213, 22.41], [1.96, 8.904, 19.747], [0.114, 6.777, 12.547], [4.068, 10.208, 22.408], [0.57, 3.707, 23.996], [7.571, 2.234, 22.604], [2.317, 2.557, 24.42], [5.832, 6.073, 20.734], [8.866, 7.595, 19.29], [7.869, 0.832, 19.001], [10.389, 6.472, 18.485], [9.321, 7.808, 24.421], [3.499, 0.406, 18.41], [5.819, 10.249, 24.365], [5.703, 7.076, 18.894], [0.571, 7.49, 22.604], [2.085, 5.7, 17.493], [7.04, 8.598, 18.647], [9.318, 10.25, 24.369], [3.844, 10.072, 20.254], [9.321, 1.122, 22.894], [4.07, 8.957, 23.992], [10.897, 10.029, 20.402], [2.32, 7.811, 24.422], [4.366, 8.177, 19.914], [0.533, 5.62, 15.024], [7.572, 10.207, 22.408], [4.069, 7.483, 22.607], [4.29, 5.583, 18.7], [4.253, 2.932, 18.869], [3.501, 6.29, 15.165], [6.124, 1.999, 19.19], [0.569, 2.241, 22.601], [2.272, 2.147, 18.975], [7.493, 6.071, 18.781], [7.571, 7.484, 22.605], [9.317, 4.999, 24.366], [2.715, 7.25, 18.851], [0.623, 0.713, 18.584], [7.566, 9.333, 15.611], [5.82, 2.557, 24.418], [4.066, 4.956, 22.412], [0.572, 4.82, 20.21], [5.481, 0.735, 20.582], [7.567, 4.958, 22.41], [4.069, 2.234, 22.605], [5.818, 4.998, 24.368], [4.068, 3.706, 23.996], [9.321, 2.558, 24.422], [2.317, 1.123, 22.89], [5.964, 3.491, 20.659], [5.82, 7.808, 24.419], [7.57, 3.705, 23.994], [2.32, 5.0, 24.375], [2.637, 2.4, 16.911], [1.707, 8.265, 17.066], [0.39, 9.985, 16.963], [7.55, 0.171, 12.15], [9.468, 9.092, 17.991], [4.329, 9.932, 15.467], [0.465, 6.658, 16.589], [4.964, 2.723, 15.528], [5.787, 8.888, 12.744], [0.567, 3.365, 18.681], [3.46, 4.405, 16.291], [2.283, 0.874, 20.721], [9.401, 3.666, 20.562], [4.327, 7.734, 17.422], [9.269, 0.894, 16.608], [1.216, 10.076, 13.673], [4.142, 1.068, 16.49], [1.919, 5.985, 13.326], [10.471, 2.418, 14.756], [5.939, 0.887, 17.399], [3.412, 8.242, 15.697], [2.235, 8.375, 14.041], [3.302, 9.394, 9.672], [6.152, 2.618, 13.759]]}, "run_times": ["melt and quench of 2 cells with the learned potential PET-MAD, 64 runs (168 atoms): 2,030 to 7,468 s each on 4 vCPUs (AMD EPYC, Intel Xeon).", "r²SCAN relaxation, 128 runs (168 atoms): 374 to 7,427 s each on 16 vCPUs (AMD EPYC, Intel Xeon).", "HSE06 single point, 3 runs (168 atoms): 549 to 1,929 s each on 16 vCPUs (AMD EPYC, Intel Xeon)."]}